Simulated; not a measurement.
{"formula": "Zr5Si3N", "space_group": "P6_3/mcm", "property": "electron–phonon coupling and superconductivity", "method": {"name": "Harmonic phonons and their coupling to the electrons by linear response in r²SCAN, without spin–orbit coupling, and then the isotropic Eliashberg equations, with an assumed μ* of 0.13, the conventional value (arXiv:cond-mat/9604124), which we take at the phonons' root mean square energy", "program": "dft", "known_error": "In our tests on 39 superconductors it gave 0.3 to 5.5 times the measured transition temperature, and typically 1.3 times, on 20 its λ was typically 1.5 times the value inferred from experiment, and a few metals that hardly superconduct, or don't, got transitions of up to 12 K."}, "notes": ["The mesh of phonons stands for a supercell 11 Å wide. The electrons' smearing of 0.4 eV, with which the phonons were calculated, can hide a weak charge-density wave. For the sums over the Fermi surface, the phonons and their coupling were interpolated onto a much denser mesh.", "Our own script gets the gap at 0 K, which is Δ and not 2Δ, from the isotropic transition by Mitrović's fit, the coherence length from that gap, and the penetration depth from λ and the plasma energy, as means over directions for a crystal without defects."], "caution": "Some of these results are doubtful; see the notes after them.", "structure": {"cell": {"a": 7.92, "c": 5.613}, "sites": [["Zr", "4d", "1/3", "2/3", 0], ["Zr", "6g", 0.2335, 0, 0.25], ["Si", "6g", 0.5945, 0, 0.25], ["N", "2b", 0, 0, 0]], "relaxed_in": "r²SCAN", "starting_structure": "a calculated one from the Materials Project"}, "values": {"electron_phonon_coupling_lambda": 0.45, "lambda_by_the_element_that_moves": {"Zr": 0.28, "Si": 0.15, "N": 0.02}, "three_lowest_branches_share_of_lambda_percent": 40, "most_strongly_coupled_share_of_the_zone_that_gives_half_of_lambda_percent": 42, "superconducting_temperature_K": 0.53, "superconducting_temperature_at_other_mu_star_K": {"0.10": 1.0, "0.16": 0.23}, "superconducting_temperature_anisotropic_K": 0.58, "superconducting_temperature_by_mcmillans_formula_K": 0.67, "superconducting_temperature_by_allen_and_dynes_formula_K": 0.68, "superconducting_gap_meV": 0.081, "london_penetration_depth_nm": 90, "coherence_length_nm": 670, "sommerfeld_coefficient_with_phonon_enhancement_mJ_per_K2_per_mol_of_formula_units": 9.9, "states_of_both_spins_at_fermi_level_per_eV_per_atom": 0.32, "plasma_energy_eV": 2.7, "root_mean_square_fermi_speed_1e6_m_per_s": 0.38, "coupling_weighted_logarithmic_mean_phonon_energy_meV": 14, "coupling_weighted_root_mean_square_phonon_energy_meV": 21, "lambda_times_mean_square_phonon_energy_meV2": 210, "phonon_energy_below_which_half_of_lambda_lies_meV": 15, "highest_phonon_energy_meV": 72}, "ground_state": {"method": "r²SCAN", "program": "dft", "energy_above_hull_meV_per_atom": 0, "magnetic_order": "none"}, "notes_on_the_results": {"notes": ["The density of states is averaged over much less than 0.1 eV, and a mean over that range differs from it.", "The anisotropic transition temperature is from equations that let the gap vary over the Fermi surface, and follow the density of states away from the Fermi level. At a quarter of that temperature, the middle 90% of the states at the Fermi level have gaps of 0.055 to 0.114 meV, a spread of 73% of their mean. With a transition under 1 K, that spread is unsure, and isn't among the values.", "With an eighth of the points on the mesh for the Fermi surface, λ comes out 2% higher, and the transition within 0.1 K. The full mesh's density of states is within 3% of the converged one. The phonons' own mesh wasn't refined."]}, "run_times": {"this_property": ["r²SCAN single point (18 atoms, 36 k-points): 7 s on 4 vCPUs (Intel Xeon).", "r²SCAN single point (18 atoms, 441 k-points): 5 s on 16 vCPUs (AMD EPYC).", "r²SCAN relaxation (18 atoms, 175 k-points, 2 steps): 7 s on 16 vCPUs (Intel Xeon).", "r²SCAN DFPT electron–phonon coupling with its ground state, Boltzmann resistivity and Eliashberg equations (18 atoms, 6×6×6 k-mesh, 2×2×2 q-mesh, 16×16×16 fine k- and q-mesh): 34 min on 60 vCPUs (Intel Xeon).", "Together these used 34 vCPU-hours."]}}